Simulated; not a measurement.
{"formula": "CsKLiCl3", "space_group": "Cmcm", "property": "spin–orbit splittings at the band edges", "method": {"name": "r²SCAN with spin–orbit coupling", "program": "dft", "known_error": "In our tests on 11 semiconductors with no atom heavier than tellurium, r²SCAN's split-off energies were typically 5% under the measured ones (in Carrier and Wei, arXiv:cond-mat/0403409), while its gaps are usually too narrow, and its spin splittings have had only one test against measurement (Sakano et al., arXiv:1205.3005)."}, "notes": ["The bands, and so the gap, were made self-consistent with spin–orbit coupling, with no atom moved.", "The crystal has an inversion, which with time reversal keeps every level twofold, so no band's spins are split.", "The remaining notes are on the crystal's structure and ground state.", "The gap of a halide in r²SCAN+rVV10 is typically 25 to 35% too narrow, by our tests."], "structure": {"cell": {"a": 4.331, "b": 14.518, "c": 11.721}, "sites": [["Cs", "4c", 0, 0.264, 0.25], ["K", "4a", 0, 0, 0], ["Li", "4c", 0, 0.5438, 0.25], ["Cl", "4c", 0, 0.956, 0.25], ["Cl", "8f", 0, 0.3672, 0.5851]], "relaxed_in": "r²SCAN+rVV10", "starting_structure": "a calculated one from the Alexandria database"}, "values": {"r²SCAN_gap_without_the_coupling_eV": 5.89, "r²SCAN_gap_with_the_coupling_eV": 5.86, "valence_top_at": "Γ", "conduction_bottom_at": "Γ", "valence_spin_splitting_meV": 0, "valence_spin_splitting_coefficient_α_eV_Å": 0, "conduction_spin_splitting_meV": 0, "conduction_spin_splitting_coefficient_α_eV_Å": 0}, "ground_state": {"method": "r²SCAN+rVV10", "program": "dft", "energy_above_hull_meV_per_atom": 36, "magnetic_order": "none"}, "notes_on_the_results": {"notes": ["Without the coupling, neither edge is a threefold level that lies clear of the other bands, so no split-off energy is given."]}, "run_times": {"this_property": ["r²SCAN single point, 2 runs (12 atoms): 9 s (24 k-points) and 13 s (120 k-points) on 4 vCPUs (Intel Xeon).", "r²SCAN single point with band energies (12 atoms, 24 k-points, bands at 56 k-points): 7 s on 16 vCPUs (Intel Xeon).", "r²SCAN single point with band energies (12 atoms, 24 k-points, bands at 4 k-points): 8 s on 4 vCPUs (Intel Xeon).", "r²SCAN+SOC single point with band energies (12 atoms, 24 k-points, with a search for the band edges over many further k-points): 10 s on 16 vCPUs (AMD EPYC).", "Together these used 6.5 vCPU-minutes."]}}